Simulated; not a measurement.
{"formula": "CoPtTe4", "space_group": "C2/m", "property": "relaxed structure and formation energy", "method": {"name": "r²SCAN+rVV10", "program": "our DFT code", "known_error": "On layered crystals in our tests, it missed measured formation enthalpies by 0.08 eV per atom and volumes by 1.9% on average. Its competing phases and elements may have used any of our builds. Put on one zero, their energies agreed within 0.13 meV per atom in nine of ten, but about one magnetic run in fifty ended in another state."}, "notes": ["A learned potential took the relaxation's first steps, and DFT finished it. No distortion of lower symmetry was looked for, except any that an order of spins or orbitals brings, so the crystal may be unstable against one.", "The values with spin–orbit coupling rest on a further run, with no atom moved. All the others leave it out. In our tests on six compounds, our DFT code and VASP differed by 0.01 eV per atom on average in the coupling's effect on the formation energy.", "The hull is built from a list of measured and predicted phases of these elements, in the same method. Most of those were relaxed by a learned potential and then loosely by DFT, which in a few left the potential's cell as it was.", "In our tests the cohesive energies of 22 transition metals missed by 0.4 eV per atom on average, and a compound carries its elements' errors in proportion.", "The states at the Fermi level are averaged over about 0.1 eV.", "A label such as Te1 counts that element's sites, in the structure's order.", "The formation energy is relative to ferromagnetic fcc Co (lower in r²SCAN+rVV10 than its usual form), fcc Pt and trigonal Te."], "structure": {"cell": {"a": 12.658, "b": 3.914, "c": 6.809, "beta": 122.32}, "sites": [["Co", "2a", 0, 0, 0], ["Pt", "2d", 0, 0.5, 0.5], ["Te", "4i", 0.1242, 0, 0.8054], ["Te", "4i", 0.3778, 0, 0.7248]], "relaxed_in": "r²SCAN+rVV10", "before_relaxation": {"source": "a calculated one, made by putting other elements into a structure from the Materials Project or the Crystallography Open Database and relaxing it with the learned potential PET-OMat", "space_group": "C2/m", "cell": {"a": 12.878, "b": 3.946, "c": 6.883, "beta": 122.11}, "sites": [["Co", "2a", 0, 0, 0], ["Pt", "2d", 0, 0.5, 0.5], ["Te", "4i", 0.1218, 0, 0.8054], ["Te", "4i", 0.38, 0, 0.7283]]}}, "values": {"formation_energy_eV_per_atom": -0.307, "energy_above_hull_meV_per_atom": 9, "cohesive_energy_eV_per_atom": 3.83, "band_gap_eV": 0.0, "states_at_fermi_level_per_eV_per_atom": 0.28, "unenhanced_sommerfeld_coefficient_mJ_per_K2_per_mol_of_atoms": 0.65, "density_g_per_cm3": 8.9, "volume_Å3_per_atom": 23.76, "magnetic_order": "none", "formation_energy_with_spin_orbit_eV_per_atom": -0.296, "band_gap_with_spin_orbit_eV": 0.0, "states_at_fermi_level_with_spin_orbit_per_eV_per_atom": 0.26, "dimensions_of_bonding": 2, "is_polar": false, "nearest_neighbours_Å": {"Co–Te": 2.54, "Pt–Te": 2.67}, "neighbours": {"Co": "6 Te (2 at 2.54 and 4 at 2.58 Å) [CoTe₆ octahedron, angles 81 to 99°]", "Pt": "6 Te (4 at 2.67 and 2 at 2.70 Å) [PtTe₆ octahedron, angles 81 to 99°]", "Te1": "1 Co at 2.54 Å and 2 Pt at 2.67 Å", "Te2": "2 Co at 2.58 Å and 1 Pt at 2.70 Å"}, "shortest_distances_of_other_pairs_Å": {"Co–Co": 3.91, "Pt–Pt": 3.91, "Co–Pt": 3.93}, "lowest_mixture_of_other_formulas": [{"formula": "CoPt2Te6", "space_group": "P-31m", "share_of_atoms": 0.75, "formation_energy_eV_per_atom": -0.358, "structure_is_by_analogy": true}, {"formula": "CoTe2", "space_group": "Pnnm", "share_of_atoms": 0.25, "formation_energy_eV_per_atom": -0.192, "structure_is_from": "the Materials Project"}], "energy_above_that_mixture_meV_per_atom": 9}, "notes_on_the_results": {"notes": ["Through its 6 Te, Co shares edges with 2 Co and 4 Pt. Through its 6 Te, Pt shares edges with 4 Co and 2 Pt.", "The strongest bonds, judged by their lengths, form layers, and the shortest contact between those is Te–Te at 3.46 Å.", "Another structure of this formula, one built by analogy with a form of NiCoTe₄, in space group P2/m, lies 3 meV per atom below the crystal, which counts as a tie, and has nearly the same volume.", "No lower state came from starting with parallel or opposed spins."]}, "run_times": {"relaxation_and_ground_state": ["Our DFT code, r²SCAN+rVV10 single point (6 atoms, 72 k-points, spin-polarised): 8 s on 16 vCPUs (Intel Xeon).", "Our DFT code, r²SCAN+rVV10 relaxation (6 atoms, 288 k-points, 7 steps): 33 s on 4 vCPUs (Intel Xeon 6975P-C).", "Our DFT code, r²SCAN+rVV10 relaxation (6 atoms, 675 k-points, 6 steps): 5 s on one H100 GPU.", "Our DFT code, r²SCAN+rVV10 single point, 8 runs (6 atoms, light settings): from 9 s (225 k-points) to 19 s (225 k-points, spin-polarised) on 4 vCPUs, summing to 1.8 min.", "Our DFT code, r²SCAN+rVV10 single point, 11 runs (spin-polarised, light settings): from 9 s (6 atoms, 225 k-points) to 29 s (12 atoms, 120 k-points) on 16 vCPUs (AMD EPYC), summing to 2.7 min.", "Our DFT code, r²SCAN+rVV10 single point with band energies (6 atoms, 300 k-points, bands at 409 k-points): 35 s on 4 vCPUs (Intel Xeon).", "Our DFT code, r²SCAN+rVV10 single point with density of states (6 atoms, 135 k-points, 1,080-point k-mesh for the density of states): 22 s on 4 vCPUs (Intel Xeon 6975P-C).", "Our DFT code, r²SCAN+rVV10+SOC single point with density of states (6 atoms, 135 k-points, 1,080-point k-mesh for the density of states): 29 s on 16 vCPUs (Intel Xeon).", "Together these used 67 vCPU-minutes and 5 s of an H100."]}}